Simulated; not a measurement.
{"formula": "Y4NiAg", "space_group": "F-43m", "property": "relaxed structure and formation energy", "method": {"name": "r²SCAN", "program": "dft", "known_error": "On alloys and other crystals with few anions or none in our tests, it missed measured formation enthalpies by 0.05 eV per atom and volumes by 1.5% on average. Its competing phases and elements may have used any of our builds. Put on one zero, their energies agreed within 0.13 meV per atom in nine of ten, but about one magnetic run in fifty ended in another state."}, "notes": ["A learned potential took the relaxation's first steps, and DFT finished it. No distortion of lower symmetry was looked for, except any that an order of spins or orbitals brings, so the crystal may be unstable against one.", "The hull is built from a list of measured and predicted phases of these elements, in the same method. Most of those were relaxed by a learned potential and then loosely by DFT, which in a few left the potential's cell as it was.", "In our tests the cohesive energies of 22 transition metals missed by 0.4 eV per atom on average, and a compound carries its elements' errors in proportion.", "The states at the Fermi level are averaged over about 0.1 eV.", "A label such as Y1 counts that element's sites, in the structure's order.", "The formation energy is relative to hcp Y (ferromagnetic in r²SCAN, unlike the real metal; the moments lower that metal by about 40 meV per Y atom), ferromagnetic fcc Ni and fcc Ag.", "Our list of phases has no other structure of this formula, so none was compared."], "values": {"formation_energy_eV_per_atom": -0.25, "energy_above_hull_meV_per_atom": 0, "cohesive_energy_eV_per_atom": 4.25, "band_gap_eV": 0.0, "states_at_fermi_level_per_eV_per_atom": 0.82, "unenhanced_sommerfeld_coefficient_mJ_per_K2_per_mol_of_atoms": 1.94, "density_g_per_cm3": 5.78, "volume_Å3_per_atom": 25.0, "magnetic_order": "none", "dimensions_of_bonding": 3, "is_polar": false, "nearest_neighbours_Å": {"Y–Ni": 2.78, "Ag–Ag": 3.06, "Y–Ag": 3.21}, "neighbours": {"Y1": "3 Ni at 2.78 Å, 3 Ag at 3.34 Å and 6 Y (3 at 3.43 and 3 at 3.56 Å)", "Y2": "2 Ag at 3.21 Å, 2 Ni at 3.43 Å and 10 Y (2 at 3.43, 4 at 3.53 and 4 at 3.55 Å)", "Y3": "2 Ni at 2.78 Å (154° apart), 2 Ag at 3.44 Å and 10 Y (4 at 3.55, 2 at 3.56 and 4 at 3.58 Å)", "Ni": "9 Y (6 at 2.78 and 3 at 3.43 Å)", "Ag": "3 Ag at 3.06 Å and 9 Y (3 at 3.21, 3 at 3.34 and 3 at 3.44 Å) [icosahedron]"}, "lowest_mixture_of_other_formulas": [{"formula": "Y3Ni", "space_group": "Pnma", "share_of_atoms": 0.667, "formation_energy_eV_per_atom": -0.206, "structure_is_from": "the Materials Project"}, {"formula": "YAg", "space_group": "Pm-3m", "share_of_atoms": 0.333, "formation_energy_eV_per_atom": -0.323, "structure_is_from": "the Materials Project"}], "energy_above_that_mixture_meV_per_atom": -5}, "structure": {"cell": {"a": 13.388}, "sites": [["Y", "16e", 0.1008, 0.1008, 0.1008], ["Y", "24f", 0.3138, 0, 0], ["Y", "24g", 0.5609, 0.25, 0.25], ["Ni", "16e", 0.893, 0.893, 0.893], ["Ag", "16e", 0.3309, 0.3309, 0.3309]], "relaxed_in": "r²SCAN", "before_relaxation": {"source": "a calculated one from the Alexandria database", "space_group": "F-43m", "cell": {"a": 13.433}, "sites": [["Y", "16e", 0.101, 0.101, 0.101], ["Y", "24f", 0.3142, 0, 0], ["Y", "24g", 0.5612, 0.25, 0.25], ["Ni", "16e", 0.8932, 0.8932, 0.8932], ["Ag", "16e", 0.3317, 0.3317, 0.3317]]}}, "notes_on_the_results": {"notes": ["The relaxed crystal is itself among the listed phases, one from Alexandria.", "No lower state came from starting with parallel or opposed spins."]}, "run_times": {"relaxation_and_ground_state": ["The learned potential PET-OMat, first guess at the structure, which DFT may not use (24 atoms): 8 s on 4 vCPUs (Intel Xeon).", "r²SCAN single point, 22 runs: from 23 s (24 atoms, 16 k-points, spin-polarised) to 5.7 min (48 atoms, 32 k-points, spin-polarised, light settings) on 4 vCPUs, summing to 42 min.", "r²SCAN relaxation (24 atoms, 4×4×4 k-mesh, 4 steps): 40 s on 4 vCPUs (Intel Xeon 6975P-C).", "r²SCAN single point with band energies (24 atoms, 5×5×5 k-mesh, bands at 32 k-points): 1.7 min on 4 vCPUs (Intel Xeon 6975P-C).", "Together these used 2.9 vCPU-hours."]}}